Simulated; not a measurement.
{"material": "HfIr₃ on AlGaSb₂(001)", "family": "metallic compounds on III–V and II–VI semiconductors", "design": {"semiconductor": "AlGaSb2", "face": "(001)", "contact": "HfIr3"}, "name": "HfIr₃ on AlGaSb₂(001)", "semiconductor": "AlGaSb2", "semiconductor_face": "(001)", "contact": "HfIr3", "contact_structure": "relaxed from COD 1522740", "contact_space_group": "Pm-3m", "spin": "none, so any magnetic order is left out", "terminating_element": null, "segregated_element": null, "method": "Periodic cells of alternating semiconductor and contact, each with two interfaces and its own orientation of the contact, which takes the strain. The learned potential PET-MAD chose each cell's endings and arrangement. Our DFT code then relaxed all but the semiconductor's middle in r²SCAN (PAW, 480 eV). A barrier joins r²SCAN's Fermi level to the bulk's HSE06 band edges through the electrostatic potential in that middle, with spin–orbit coupling in the valence edge. It and the interface energy are means of the cell's two interfaces. The interface energy is against the bulk semiconductor and the strained contact, whose strain energy is the learned potential's, at the chemical potentials given, which are in the middle of any range that is left free, and against the pure element for any added atoms. That with no reservoir has each cell at the potentials that favour it least, of those that the two crystals allow with the difference between the two mixed elements held as given. A relaxation has settled once its forces are under 0.12 eV/Å and the next step promises under 0.03 eV, or once they are under 0.35 eV/Å and two steps have gained under 0.03 eV.", "check_against_measurements": {"summary": "This method failed its comparison with measurements on such contacts. Against 47 published barriers of cleanly laid contacts on III–V crystals, nearly all pure metals and two on an antimony-covered face, it was 0.30 eV off (root mean square), and 0.19 eV too low on average. The difference between two contacts on one crystal was 0.22 eV off, which is worse than the 0.17 eV of predicting none, though the difference between two semiconductors under one metal did beat that. These compounds, the ordered alloys and interface energies are unchecked. So these values are this method's, and aren't known to be a real contact's.", "properties": {}}, "notes": ["with one cell, the barrier is that of the arrangement found, and another search could give a different one", "every interface is clean and at 0 K; the search lets the outer 3 to 4 Å of each crystal mix, which for a reactive metal can take up most or all of the contact, as that may be only 11 Å thick", "the search is short and can miss the lowest arrangement, and the barriers have no image lowering or band bending", "the k-mesh is shifted to leave out the zone's centre, so states at a band's very edge aren't sampled; a negative barrier means that the Fermi level lies in the band, and its size is rough", "VASP supplied the band edges' small steps from the k-mesh to the true extrema, and the spin–orbit shift", "the two mixed elements' chemical potentials differ as the energies of formation of AlSb and GaSb do, or as nearly as the contact allows", "AlGaSb₂ is an ordered crystal, which stands for the alloy with equal parts", "a parent compound's calculated gap is 0.2 to 0.4 eV too narrow, so this crystal's is probably narrower than the real alloy's"], "caution": "Some of these results are doubtful; see the notes after them.", "electron_barrier_eV": 0.53, "hole_barrier_eV": 0.31, "hse06_band_gap_eV": 0.85, "interface_energy_J_per_m2": 0.83, "interface_energy_with_no_reservoir_J_per_m2": 0.96, "values_are": "means over the cells", "cells_without_a_result": 0, "barrier_standard_error_eV": 0.14, "barrier_standard_error_is": "from the 0.14 eV by which such a contact's cells usually scatter", "chemical_potentials_against_the_elements_eV": {"Al": -0.3, "Ga": -0.23, "Sb": -0.23, "Hf": -1.7, "Ir": -0.57}, "cells": [{"contact_face": "(100)", "contact_strains_percent": [-1.1, -1.1], "area_angstrom2": 76.0, "formula": "Al19Ga16Hf20Ir59Sb32", "electron_barrier_eV": 0.53, "hole_barrier_eV": 0.31, "interface_energy_J_per_m2": 0.83, "k_mesh": [4, 4, 1], "largest_force_eV_per_angstrom": 0.105, "relaxation_settled": true, "thickest_mixed_layer_angstrom": 0.4, "contact_atoms": 79, "contact_atoms_over_3.6_angstrom_from_the_semiconductors": 51, "structure_from_the_learned_potential": {"lattice_angstrom": [[8.716, 0.0, 0.0], [0.0, 8.716, 0.0], [0.382, -2.403, 40.784]], "species": ["Ir", "Ir", "Hf", "Ir", "Ir", "Hf", "Hf", "Ir", "Hf", "Hf", "Ir", "Ir", "Ir", "Ir", "Ir", "Al", "Al", "Al", "Ir", "Ir", "Al", "Sb", "Sb", "Sb", "Sb", "Ga", "Ga", "Ga", "Ga", "Sb", "Sb", "Sb", "Sb", "Al", "Al", "Al", "Al", "Sb", "Sb", "Sb", "Sb", "Ga", "Ga", "Ga", "Ga", "Sb", "Sb", "Sb", "Sb", "Al", "Al", "Al", "Al", "Sb", "Sb", "Sb", "Sb", "Ga", "Ga", "Ga", "Ga", "Sb", "Sb", "Sb", "Sb", "Al", "Al", "Al", "Al", "Sb", "Sb", "Sb", "Sb", "Ga", "Ga", "Ga", "Ga", "Sb", "Sb", "Sb", "Al", "Sb", "Ir", "Al", "Ir", "Al", "Ir", "Ir", "Ir", "Ir", "Hf", "Hf", "Hf", "Ir", "Hf", "Hf", "Ir", "Ir", "Ir", "Ir", "Ir", "Ir", "Ir", "Ir", "Ir", "Ir", "Hf", "Hf", "Hf", "Hf", "Hf", "Ir", "Ir", "Ir", "Ir", "Ir", "Ir", "Ir", "Ir", "Ir", "Ir", "Ir", "Ir", "Ir", "Ir", "Ir", "Hf", "Hf", "Hf", "Hf", "Hf", "Ir", "Ir", "Ir", "Ir", "Ir", "Ir", "Ir", "Ir", "Ir", "Ir", "Ir", "Ir", "Ir", "Ir", "Ir"], "cartesian_positions_angstrom": [[7.085, 3.779, -13.733], [1.866, 5.555, -13.678], [7.901, 6.404, -13.727], [0.097, 0.297, -13.643], [3.628, 2.062, -13.63], [6.22, 1.218, -13.688], [1.022, 2.936, -13.662], [5.303, 7.308, -13.602], [2.689, 8.192, -13.655], [4.491, 4.696, -13.574], [4.536, 0.312, -11.68], [5.39, 2.891, -11.673], [8.074, 2.2, -11.65], [3.521, 6.492, -11.625], [0.634, 6.65, -11.464], [7.615, 8.559, -11.417], [7.481, 4.538, -11.362], [2.058, 4.53, -11.308], [2.462, 2.088, -11.141], [6.263, 6.597, -11.091], [2.145, 8.413, -10.727], [4.379, 2.201, -9.35], [0.418, 2.151, -9.335], [4.461, 6.513, -9.199], [8.232, 6.521, -9.142], [-0.007, 0.033, -7.691], [0.002, 4.291, -7.711], [4.379, 0.028, -7.724], [4.351, 4.32, -7.689], [6.537, 8.716, -6.152], [6.537, 4.358, -6.152], [2.179, 0.0, -6.152], [2.179, 4.358, -6.152], [6.537, 6.537, -4.608], [6.537, 2.179, -4.608], [2.179, 6.537, -4.608], [2.179, 2.179, -4.608], [8.716, 6.537, -3.064], [0.0, 2.179, -3.064], [4.358, 6.537, -3.064], [4.358, 2.179, -3.064], [0.0, 0.0, -1.532], [0.0, 4.358, -1.532], [4.358, 0.0, -1.532], [4.358, 4.358, -1.532], [6.537, 8.716, 0.0], [6.537, 4.358, 0.0], [2.179, 0.0, 0.0], [2.179, 4.358, 0.0], [6.537, 6.537, 1.544], [6.537, 2.179, 1.544], [2.179, 6.537, 1.544], [2.179, 2.179, 1.544], [8.716, 6.537, 3.088], [0.0, 2.179, 3.088], [4.358, 6.537, 3.088], [4.358, 2.179, 3.088], [0.0, 0.0, 4.62], [0.0, 4.358, 4.62], [4.358, 0.0, 4.62], [4.358, 4.358, 4.62], [6.537, 8.716, 6.152], [6.537, 4.358, 6.152], [2.179, 0.0, 6.152], [2.179, 4.358, 6.152], [6.529, 6.554, 7.712], [6.612, 2.163, 7.709], [2.232, 6.512, 7.669], [2.055, 2.208, 7.692], [4.315, 2.064, 9.08], [0.054, 6.559, 9.164], [4.36, 6.44, 9.297], [-0.018, 2.223, 9.443], [1.092, 8.654, 10.628], [4.208, 4.077, 10.744], [4.074, 8.734, 10.772], [8.325, 4.529, 10.862], [1.697, 5.663, 12.673], [5.272, 6.195, 12.803], [1.847, 2.347, 12.818], [2.728, 8.237, 12.972], [8.299, 8.298, 12.987], [7.77, 5.429, 13.075], [5.368, 0.57, 13.119], [3.904, 3.948, 13.152], [6.407, 3.328, 13.176], [7.292, 1.392, 14.954], [4.001, 8.397, 15.126], [0.524, 6.618, 15.144], [5.748, 4.873, 15.202], [8.389, 3.951, 15.23], [3.158, 5.764, 15.271], [1.327, 0.572, 15.283], [2.234, 3.149, 15.291], [6.599, 7.437, 15.294], [4.757, 2.312, 15.302], [8.327, 8.371, 17.147], [6.609, 3.118, 17.152], [7.492, 5.733, 17.158], [2.234, 7.512, 17.164], [1.37, 4.905, 17.174], [5.735, 0.529, 17.182], [3.099, 1.386, 17.195], [4.856, 6.64, 17.194], [0.474, 2.25, 17.199], [3.999, 4.043, 17.209], [4.86, 2.276, 19.194], [1.362, 0.519, 19.206], [6.604, 7.5, 19.193], [3.103, 5.769, 19.202], [8.338, 4.018, 19.195], [7.467, 1.391, 19.168], [3.992, 8.378, 19.157], [0.494, 6.633, 19.164], [5.741, 4.886, 19.162], [2.233, 3.14, 19.158], [6.598, 3.144, 21.166], [3.113, 1.401, 21.161], [8.341, 8.371, 21.174], [4.86, 6.629, 21.162], [1.367, 4.888, 21.164], [5.726, 0.527, 21.17], [2.246, 7.505, 21.172], [7.476, 5.76, 21.17], [3.984, 4.018, 21.156], [0.497, 2.273, 21.166], [4.844, 2.282, 23.147], [1.375, 0.541, 23.153], [6.595, 7.505, 23.16], [3.115, 5.757, 23.157], [8.335, 4.013, 23.154], [7.464, 1.394, 23.159], [3.982, 8.372, 23.158], [0.501, 6.631, 23.165], [5.727, 4.896, 23.167], [2.246, 3.15, 23.159], [6.563, 3.139, 25.152], [3.141, 1.407, 25.177], [8.368, 8.367, 25.142], [4.845, 6.633, 25.154], [1.36, 4.886, 25.135], [5.714, 0.536, 25.134], [2.249, 7.519, 25.153], [7.469, 5.758, 25.159], [3.991, 4.025, 25.176], [0.505, 2.269, 25.152]]}, "structure_relaxed_in_r2scan": {"lattice_angstrom": [[8.716, 0.0, 0.0], [0.0, 8.716, 0.0], [0.371, -2.423, 40.786]], "species": ["Ir", "Ir", "Hf", "Ir", "Ir", "Hf", "Hf", "Ir", "Hf", "Hf", "Ir", "Ir", "Ir", "Ir", "Ir", "Al", "Al", "Al", "Ir", "Ir", "Al", "Sb", "Sb", "Sb", "Sb", "Ga", "Ga", "Ga", "Ga", "Sb", "Sb", "Sb", "Sb", "Al", "Al", "Al", "Al", "Sb", "Sb", "Sb", "Sb", "Ga", "Ga", "Ga", "Ga", "Sb", "Sb", "Sb", "Sb", "Al", "Al", "Al", "Al", "Sb", "Sb", "Sb", "Sb", "Ga", "Ga", "Ga", "Ga", "Sb", "Sb", "Sb", "Sb", "Al", "Al", "Al", "Al", "Sb", "Sb", "Sb", "Sb", "Ga", "Ga", "Ga", "Ga", "Sb", "Sb", "Sb", "Al", "Sb", "Ir", "Al", "Ir", "Al", "Ir", "Ir", "Ir", "Ir", "Hf", "Hf", "Hf", "Ir", "Hf", "Hf", "Ir", "Ir", "Ir", "Ir", "Ir", "Ir", "Ir", "Ir", "Ir", "Ir", "Hf", "Hf", "Hf", "Hf", "Hf", "Ir", "Ir", "Ir", "Ir", "Ir", "Ir", "Ir", "Ir", "Ir", "Ir", "Ir", "Ir", "Ir", "Ir", "Ir", "Hf", "Hf", "Hf", "Hf", "Hf", "Ir", "Ir", "Ir", "Ir", "Ir", "Ir", "Ir", "Ir", "Ir", "Ir", "Ir", "Ir", "Ir", "Ir", "Ir"], "cartesian_positions_angstrom": [[7.081, 3.785, -13.732], [1.888, 5.571, -13.685], [7.909, 6.424, -13.718], [0.118, 0.332, -13.636], [3.64, 2.083, -13.612], [6.212, 1.214, -13.68], [1.029, 2.968, -13.653], [5.303, 7.308, -13.591], [2.717, 8.217, -13.669], [4.507, 4.695, -13.564], [4.546, 0.329, -11.676], [5.439, 2.88, -11.669], [8.066, 2.199, -11.649], [3.531, 6.508, -11.634], [0.634, 6.621, -11.471], [7.611, 8.548, -11.457], [7.577, 4.557, -11.406], [2.092, 4.528, -11.316], [2.416, 2.086, -11.155], [6.269, 6.583, -11.089], [2.118, 8.41, -10.761], [4.372, 2.165, -9.375], [0.406, 2.145, -9.335], [4.455, 6.498, -9.199], [8.204, 6.542, -9.142], [-0.016, 0.048, -7.681], [0.004, 4.292, -7.711], [4.378, 0.016, -7.718], [4.35, 4.286, -7.7], [6.537, 8.716, -6.152], [6.537, 4.358, -6.152], [2.179, 0.0, -6.152], [2.179, 4.358, -6.152], [6.537, 6.537, -4.608], [6.537, 2.179, -4.608], [2.179, 6.537, -4.608], [2.179, 2.179, -4.608], [8.716, 6.537, -3.064], [0.0, 2.179, -3.064], [4.358, 6.537, -3.064], [4.358, 2.179, -3.064], [0.0, 0.0, -1.532], [0.0, 4.358, -1.532], [4.358, 0.0, -1.532], [4.358, 4.358, -1.532], [6.537, 8.716, 0.0], [6.537, 4.358, 0.0], [2.179, 0.0, 0.0], [2.179, 4.358, 0.0], [6.537, 6.537, 1.544], [6.537, 2.179, 1.544], [2.179, 6.537, 1.544], [2.179, 2.179, 1.544], [8.716, 6.537, 3.088], [0.0, 2.179, 3.088], [4.358, 6.537, 3.088], [4.358, 2.179, 3.088], [0.0, 0.0, 4.62], [0.0, 4.358, 4.62], [4.358, 0.0, 4.62], [4.358, 4.358, 4.62], [6.537, 8.716, 6.152], [6.537, 4.358, 6.152], [2.179, 0.0, 6.152], [2.179, 4.358, 6.152], [6.559, 6.559, 7.718], [6.626, 2.16, 7.707], [2.249, 6.51, 7.672], [2.06, 2.212, 7.695], [4.332, 2.104, 9.077], [0.087, 6.541, 9.196], [4.384, 6.47, 9.306], [-0.007, 2.207, 9.451], [1.115, 8.637, 10.611], [4.258, 4.12, 10.761], [4.112, 8.773, 10.744], [8.209, 4.512, 10.878], [1.649, 5.662, 12.739], [5.226, 6.231, 12.885], [1.851, 2.367, 12.832], [2.777, 8.274, 12.938], [8.287, 8.328, 13.001], [7.718, 5.459, 13.097], [5.41, 0.538, 13.132], [3.891, 3.976, 13.164], [6.385, 3.329, 13.188], [7.334, 1.401, 14.966], [3.992, 8.379, 15.116], [0.501, 6.614, 15.138], [5.738, 4.865, 15.21], [8.37, 3.945, 15.238], [3.152, 5.764, 15.305], [1.35, 0.567, 15.289], [2.227, 3.174, 15.284], [6.601, 7.447, 15.317], [4.759, 2.288, 15.3], [8.329, 8.372, 17.142], [6.597, 3.114, 17.158], [7.479, 5.731, 17.168], [2.226, 7.51, 17.159], [1.362, 4.894, 17.19], [5.719, 0.521, 17.193], [3.088, 1.397, 17.187], [4.855, 6.637, 17.199], [0.457, 2.244, 17.184], [3.99, 4.027, 17.198], [4.855, 2.273, 19.2], [1.356, 0.521, 19.198], [6.604, 7.495, 19.194], [3.103, 5.763, 19.201], [8.333, 4.005, 19.197], [7.454, 1.384, 19.171], [3.984, 8.377, 19.171], [0.494, 6.627, 19.168], [5.733, 4.883, 19.171], [2.227, 3.14, 19.179], [6.595, 3.146, 21.174], [3.107, 1.396, 21.163], [8.336, 8.371, 21.174], [4.86, 6.631, 21.165], [1.361, 4.885, 21.174], [5.722, 0.523, 21.171], [2.237, 7.503, 21.17], [7.472, 5.754, 21.171], [3.979, 4.016, 21.165], [0.486, 2.271, 21.173], [4.843, 2.273, 23.146], [1.37, 0.535, 23.154], [6.602, 7.498, 23.153], [3.11, 5.754, 23.151], [8.335, 4.015, 23.167], [7.46, 1.398, 23.165], [3.979, 8.369, 23.167], [0.499, 6.633, 23.167], [5.722, 4.886, 23.174], [2.238, 3.144, 23.161], [6.567, 3.133, 25.162], [3.132, 1.404, 25.17], [8.359, 8.362, 25.15], [4.845, 6.626, 25.152], [1.369, 4.882, 25.151], [5.697, 0.514, 25.131], [2.239, 7.519, 25.158], [7.46, 5.761, 25.176], [3.987, 4.025, 25.162], [0.492, 2.27, 25.162]]}}], "notes_on_the_results": {"notes": ["the search could add or remove atoms at the chemical potentials given, as if from a reservoir, and the interface energy includes what that gained; had the two crystals been their only source, with pure elements left over or the alloy's proportions shifted, the same cells would give 0.96 J/m², or less if those elements reacted in turn", "along (001) this ordered alloy is a stack of pure planes, and the search tried only three of each face's four endings, so which parent compound's layer meets the contact, and a surplus of up to a plane, may come from that limit or from only a slight preference"]}, "run_times": ["structure search with the learned potential PET-MAD (146 atoms): 1,733 s on 16 vCPUs (AMD EPYC).", "r²SCAN relaxation in our DFT code (146 atoms): 244 s on 16 vCPUs (AMD EPYC).", "r²SCAN single point in our DFT code (146 atoms): 767 s on 60 vCPUs (Intel Xeon)."]}